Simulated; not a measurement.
{"material": "amorphous As₁₁Se₈₉", "family": "infrared chalcogenide glasses", "design": {"base": "Se", "second": "As", "second_percent": 11, "third": null, "third_percent": 0, "fourth": null, "fourth_percent": 0}, "nominal_atomic_percent": {"As": 11.0, "Se": 89.0}, "method": "One cell of this glass, which learned potentials quenched from the melt and DFT then relaxed. One cell's values scatter about the glass's. The melts were cooled under a load, which was chosen to bring six trial glasses near their measured densities. So fast a quench leaves more disorder than a real glass has, and the composition may really crystallise or unmix. The cells were relaxed in r²SCAN+rVV10 at one k-point, without spin, first by VASP and then more tightly by our DFT code, which moved this cell's atoms by up to 0.96 Å. The density, the neighbours, the spectrum and HSE06's levels are our DFT code's, of the cells as it left them. The moduli, the formation energy and any dielectric constant are VASP's, of the cells as VASP had left them. A cell counts as relaxed if no force is over 0.15 eV/Å. A learned potential proposes how the ions follow a strain or a field, and directions in which it slides are pinned. That can leave one cell's modulus a fifth too high. The moduli are Voigt's averages, an upper bound. Neighbours are counted within 0.4 Å of the sum of their covalent radii but not across four-membered rings, and their means are over the atoms. The mean bond length averages each kind of bond's median. The formation energy is from the elements' crystals and molecules, whose runs had their own cutoff and k-meshes, with no correction. The electrons' responses are plain r²SCAN's. The spectrum is our DFT code's, of independent electrons on a 2×2×2 mesh, with the empty bands raised by HSE06's shift. Tauc's line is fitted where α is 100,000 to 400,000 per cm. The index is at 1550 nm, from that spectrum alone. The index leaves out the defects' absorption, below the Tauc gap or under 0.25 eV in r²SCAN. From that cut up to the foot of the range of Tauc's fit, or to 0.2 eV above the cut if that is higher, ε₂ is capped by a curve of Tauc's form, (1 − cut/E)², which is scaled to meet the spectrum there, so that ε₂ falls to zero with no step. That shape is a choice. The cut, and the share of ε₂ that the cap keeps, are the whole glass's. A nearly gapless cell's index can be a fifth from the others'. In plain r²SCAN this cell's gap is 0.68 eV at Γ, but 0.61 eV on the spectrum's mesh, so a gap at Γ overstates its band gap.", "check_against_measurements": {"summary": "Against measurements on chalcogenide films and glasses, this method's mean error, and its root-mean-square error in a change, were: density 3% low and 4% (32 cases, and 1 with no value); Young's modulus 14% low and 20% (32 cases); index 7% high and 11% (18 cases); dielectric constant κ 4% high and 24% (8 cases, and 2 with no value); Tauc gap 22% low and 29% (27 cases). Over amorphous materials of all sorts, they were 1% high and 2% for 50 bond lengths, and 1% high and 13% for 53 coordination numbers. Between like materials the Tauc gap did no better than predicting no change. There were too few cases to judge dielectric constant κ. No formation energy or thermal conductivity was compared. The check didn't have the cap on the spectrum, or our DFT code's relaxation, spectra and levels, so the errors with those are untested.", "properties": {"density": {"bar": "met", "least_change_taken_as_resolved": "10%"}, "Young's modulus": {"bar": "missed, with an error in a change of 20%, against a bar of 13% and 44% for predicting no change", "least_change_taken_as_resolved": "22%"}, "refractive index": {"bar": "missed, with an error in a change of 11%, against a bar of 3.5% and 22% for predicting no change", "least_change_taken_as_resolved": "13%"}, "mean bond length": {"bar": "missed, with an error in a change of 2.7% among films, against a bar of 2% and 22% for predicting no change", "least_change_taken_as_resolved": "4%"}, "mean coordination number": {"bar": "missed, with an error in a change of 13% (15% among films), against a bar of 10% and 69% for predicting no change", "least_change_taken_as_resolved": "17%"}}, "failed": {"Tauc gap, between like materials": "an error in a change of 29%, against a bar of 9% and 24% for predicting no change"}}, "atoms_in_the_cell": {"As": 12, "Se": 92}, "density_g_per_cm3": 4.258, "youngs_modulus_gpa": null, "mean_coordination": 2.096, "mean_bond_length_angstrom": 2.372, "formation_energy_ev_per_atom": 0.061, "refractive_index": null, "tauc_gap_ev": 1.491, "bulk_modulus_gpa": null, "shear_modulus_gpa": null, "hse06_gap_between_levels_at_gamma_ev": 1.034, "failures": ["It gave no response to a field. As VASP had left it, its gap in r²SCAN is under 0.25 eV, which is too narrow for a finite field."], "structure_from_the_learned_potential": {"cubic_cell_side_angstrom": 14.625, "positions_angstrom": {"As": [[8.716, 8.574, 2.011], [9.387, 7.8, 4.938], [3.219, 0.933, 6.304], [3.856, 5.714, 1.483], [7.484, 6.935, 7.662], [6.511, 4.01, 11.479], [2.356, 7.506, 10.995], [11.409, 4.034, 7.218], [13.501, 3.413, 10.476], [3.851, 14.249, 1.625], [4.2, 8.635, 14.135], [7.246, 6.144, 14.167]], "Se": [[3.606, 8.065, 1.79], [9.613, 0.79, 7.29], [1.638, 5.251, 0.446], [11.695, 13.161, 10.586], [14.622, 4.957, 11.976], [13.009, 5.024, 8.744], [6.7, 0.152, 13.939], [14.568, 13.568, 6.881], [10.851, 2.068, 8.773], [11.577, 3.034, 13.607], [6.607, 11.244, 11.964], [14.342, 8.568, 0.882], [7.591, 12.064, 4.183], [13.262, 11.674, 7.375], [12.462, 11.571, 0.579], [11.478, 4.148, 11.546], [5.988, 12.994, 5.662], [1.126, 1.784, 5.351], [7.226, 12.702, 7.707], [2.24, 5.11, 11.31], [12.528, 2.593, 5.663], [7.641, 1.961, 10.948], [3.122, 5.041, 3.715], [1.343, 5.825, 6.994], [4.766, 6.3, 4.768], [14.577, 5.843, 5.129], [7.301, 4.552, 7.47], [6.645, 1.633, 8.833], [3.142, 2.005, 11.573], [0.53, 10.092, 9.979], [1.164, 3.649, 7.953], [1.97, 8.393, 13.185], [10.751, 0.368, 11.6], [10.104, 0.26, 3.223], [6.151, 0.46, 1.571], [0.273, 9.443, 4.403], [4.336, 10.606, 11.564], [0.03, 7.848, 10.503], [2.624, 12.293, 4.768], [1.067, 1.556, 14.494], [7.712, 9.424, 12.858], [8.47, 13.211, 13.956], [6.96, 3.746, 13.821], [0.289, 10.035, 7.635], [13.645, 13.128, 13.909], [0.679, 13.95, 10.628], [6.482, 10.065, 3.647], [13.2, 8.989, 2.888], [5.359, 9.79, 8.14], [10.611, 13.432, 6.512], [0.75, 11.731, 13.15], [7.071, 8.595, 5.41], [9.565, 12.035, 10.272], [0.487, 11.815, 3.977], [3.363, 1.98, 13.892], [10.133, 10.148, 9.13], [10.77, 10.694, 13.853], [12.366, 6.252, 5.814], [9.971, 10.674, 2.757], [9.847, 7.361, 7.308], [4.09, 11.324, 9.346], [11.759, 13.746, 4.473], [3.793, 8.06, 7.766], [5.816, 14.044, 8.988], [10.098, 5.443, 1.227], [0.168, 6.391, 1.818], [4.075, 12.183, 2.931], [10.64, 9.865, 4.879], [3.374, 2.817, 7.851], [6.699, 1.35, 4.821], [11.314, 2.025, 2.316], [3.523, 8.186, 5.447], [7.354, 3.459, 3.877], [12.196, 9.471, 12.267], [8.729, 4.241, 5.602], [4.921, 6.504, 13.314], [2.207, 11.564, 0.352], [7.227, 9.847, 0.593], [14.361, 0.378, 8.751], [4.414, 1.63, 4.331], [11.603, 3.848, 3.885], [2.978, 14.423, 10.751], [10.668, 8.521, 10.873], [4.076, 12.865, 14.292], [10.4, 7.725, 0.502], [7.149, 7.253, 10.016], [8.369, 5.508, 10.982], [0.977, 2.575, 1.916], [12.261, 4.712, 0.454], [0.779, 0.602, 3.375], [10.39, 14.525, 13.92], [7.109, 6.16, 1.878]]}}, "structure_relaxed_by_dft": {"cubic_cell_side_angstrom": 14.712, "positions_angstrom": {"As": [[9.185, 8.124, 1.289], [9.363, 8.071, 4.977], [2.672, 1.089, 6.07], [3.967, 5.735, 1.501], [7.042, 6.815, 7.499], [6.523, 3.966, 11.601], [2.357, 7.707, 10.986], [10.726, 3.8, 7.783], [13.396, 3.663, 10.533], [3.877, 14.128, 1.671], [4.253, 8.669, 14.158], [7.259, 6.301, 13.999]], "Se": [[3.817, 8.135, 1.767], [9.35, 0.419, 7.936], [1.785, 5.393, 0.438], [11.937, 13.055, 11.072], [14.589, 5.187, 11.954], [12.09, 5.205, 9.218], [6.777, 0.05, 14.191], [14.381, 13.786, 6.59], [10.823, 1.787, 9.11], [12.346, 2.587, 14.0], [6.843, 11.238, 11.725], [14.433, 8.552, 1.017], [8.458, 12.039, 3.571], [13.301, 11.817, 7.264], [12.909, 11.656, 0.844], [11.594, 3.784, 12.126], [5.641, 12.723, 6.04], [0.77, 1.962, 4.745], [7.065, 12.779, 7.907], [2.074, 5.303, 11.098], [12.29, 3.027, 6.146], [7.728, 1.959, 11.172], [3.265, 5.006, 3.727], [0.88, 6.055, 7.64], [4.858, 6.391, 4.722], [0.162, 6.656, 5.487], [7.024, 4.424, 7.356], [6.666, 1.516, 9.116], [3.155, 1.867, 11.046], [0.381, 10.492, 10.063], [0.827, 3.728, 7.787], [1.994, 8.512, 13.208], [10.836, 0.129, 12.02], [9.827, 0.88, 3.536], [6.031, 0.572, 1.643], [0.378, 9.84, 4.426], [4.515, 10.64, 11.631], [0.034, 8.22, 10.513], [2.468, 12.604, 4.799], [1.1, 1.83, 13.964], [7.863, 9.28, 12.357], [8.487, 13.156, 14.34], [7.205, 3.903, 13.911], [0.409, 10.399, 7.689], [13.981, 13.47, 14.455], [0.34, 14.213, 10.302], [7.123, 10.163, 3.102], [13.391, 9.017, 3.047], [5.181, 9.761, 8.111], [10.511, 13.423, 6.661], [0.898, 12.238, 13.297], [7.106, 8.984, 5.152], [10.003, 11.832, 10.234], [0.438, 12.149, 3.733], [3.438, 1.569, 13.319], [10.984, 9.895, 9.5], [11.289, 10.746, 14.172], [12.534, 6.668, 5.719], [10.596, 11.086, 3.514], [9.429, 7.215, 7.227], [4.007, 11.274, 9.437], [11.507, 14.637, 4.971], [3.542, 8.078, 7.66], [5.857, 14.029, 9.497], [10.705, 5.134, 1.2], [0.422, 6.446, 1.994], [4.171, 12.247, 3.218], [10.699, 9.995, 5.597], [3.079, 3.131, 7.317], [6.203, 0.314, 5.544], [11.37, 2.216, 2.55], [3.496, 8.218, 5.323], [7.803, 2.79, 4.033], [12.828, 9.535, 12.713], [8.355, 4.549, 5.307], [4.866, 6.484, 13.355], [2.366, 11.52, 0.27], [7.662, 9.588, 0.046], [14.126, 0.559, 8.436], [4.424, 1.344, 4.418], [11.871, 4.714, 4.569], [2.662, 14.459, 10.099], [11.275, 8.453, 11.398], [4.358, 12.705, 14.503], [10.41, 6.922, 14.3], [6.897, 7.176, 9.894], [8.25, 5.533, 10.845], [1.205, 2.469, 1.451], [12.878, 4.408, 0.72], [0.479, 0.579, 2.897], [10.408, 14.48, 14.325], [7.495, 6.37, 1.695]]}}, "structure_as_vasp_had_left_it": {"cubic_cell_side_angstrom": 14.677, "positions_angstrom": {"As": [[8.77, 8.271, 1.772], [9.607, 7.833, 5.016], [3.016, 0.99, 6.171], [3.865, 5.728, 1.577], [7.256, 6.979, 7.632], [6.633, 4.029, 11.53], [2.39, 7.488, 10.952], [11.17, 3.76, 7.57], [13.481, 3.458, 10.621], [3.748, 14.205, 1.519], [4.238, 8.632, 14.138], [7.266, 6.231, 14.101]], "Se": [[3.686, 8.132, 1.763], [9.507, 0.52, 7.765], [1.736, 5.3, 0.427], [11.804, 13.054, 10.988], [14.636, 5.042, 12.014], [12.728, 4.997, 8.918], [6.701, 0.171, 14.075], [14.565, 13.624, 6.735], [11.017, 1.795, 8.987], [11.752, 2.873, 13.885], [6.814, 11.17, 11.866], [14.342, 8.562, 0.818], [8.37, 12.004, 3.75], [13.434, 11.661, 7.324], [12.541, 11.327, 0.515], [11.501, 4.026, 11.86], [5.927, 13.284, 5.614], [0.932, 1.843, 5.177], [7.155, 13.04, 7.577], [2.194, 5.094, 11.267], [12.539, 2.744, 5.866], [7.815, 2.03, 10.988], [3.017, 5.156, 3.78], [1.116, 5.991, 7.133], [4.766, 6.318, 4.8], [14.567, 6.211, 5.16], [7.067, 4.604, 7.351], [6.69, 1.743, 8.926], [3.054, 1.873, 11.455], [0.629, 10.202, 10.001], [0.998, 3.739, 7.854], [2.009, 8.406, 13.136], [10.8, 0.195, 11.97], [9.88, 0.651, 3.65], [5.936, 0.624, 1.564], [0.319, 9.565, 4.299], [4.499, 10.565, 11.584], [0.073, 7.962, 10.465], [2.554, 12.428, 4.676], [0.828, 1.76, 14.343], [7.818, 9.276, 12.708], [8.387, 13.205, 14.255], [7.194, 3.834, 13.874], [0.565, 10.195, 7.643], [13.735, 13.136, 14.237], [0.497, 13.984, 10.51], [6.877, 10.215, 3.478], [13.257, 8.954, 2.87], [5.355, 9.868, 8.075], [10.632, 13.365, 6.692], [0.766, 11.91, 13.202], [7.284, 8.752, 5.295], [9.723, 11.983, 10.3], [0.467, 11.919, 3.77], [3.189, 1.831, 13.773], [10.377, 10.15, 9.106], [10.832, 10.637, 13.772], [12.286, 6.32, 5.754], [10.436, 10.967, 3.283], [9.671, 7.198, 7.359], [4.201, 11.386, 9.411], [11.66, 14.212, 4.8], [3.687, 8.228, 7.645], [5.824, 14.222, 9.127], [10.49, 5.401, 1.375], [0.294, 6.443, 1.824], [4.145, 12.26, 2.948], [10.912, 9.871, 5.304], [3.184, 2.848, 7.74], [6.465, 1.001, 5.191], [11.239, 2.159, 2.544], [3.648, 8.328, 5.305], [7.478, 3.397, 3.802], [12.303, 9.414, 12.226], [8.587, 4.478, 5.443], [4.917, 6.431, 13.391], [2.328, 11.476, 0.225], [7.428, 9.752, 0.413], [14.345, 0.394, 8.621], [4.399, 1.721, 4.336], [11.61, 4.104, 4.197], [2.812, 14.334, 10.668], [10.82, 8.44, 10.783], [4.194, 12.813, 14.284], [10.509, 7.561, 0.269], [7.079, 7.321, 10.028], [8.396, 5.626, 10.937], [0.92, 2.533, 1.821], [12.558, 4.562, 0.628], [0.489, 0.591, 3.259], [10.362, 14.434, 14.273], [7.292, 6.265, 1.833]]}}, "notes_on_the_results": {"why_null": "Values of refractive_index that aren't known to be sound are left out. Values of youngs_modulus_gpa, bulk_modulus_gpa and shear_modulus_gpa that aren't known to be sound are left out."}, "run_times": ["melt and quench on a learned NEP in LAMMPS, and an anneal on PET-MAD-S 1.6, 6 runs (97 to 104 atoms): 921 to 1,089 s each on 4 vCPUs (AMD EPYC).", "r²SCAN+rVV10 relaxation in our DFT code, 6 runs (97 to 104 atoms): 82 to 693 s each on 8 vCPUs (AMD EPYC).", "r²SCAN optical spectrum and HSE06 levels in our DFT code, 6 runs (97 to 104 atoms): 133 to 216 s each on 16 vCPUs (AMD EPYC, Intel Xeon)."]}